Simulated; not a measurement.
{"formula": "C6H14ClNO5", "space_group": "P2_1", "property": "refractive index and optical absorption", "method": {"name": "r²SCAN+rVV10 by independent particles, moved to HSE06's gap, without excitons, local fields, phonons or spin–orbit coupling", "program": "dft", "known_error": "In our tests on three crystals of molecules or rare-gas atoms the refractive index was 6 to 9% too high, partly because their relaxed cells are denser than the measured ones."}, "notes": ["The onsets rest on HSE06's gap, which is too narrow in such crystals, and leave out excitons, which lower a real edge and so take back much of that error, or reverse it. In our two tests, that gap lay 0.3 and 0.4 eV above the measured edge of absorption.", "Coordinates of k are in the reciprocal axes of the conventional cell.", "The remaining notes are on the crystal's structure and ground state.", "In a crystal of molecules, the gap in r²SCAN+rVV10 was typically 35 to 45% narrower than by G₀W₀ in our tests."], "structure": {"cell": {"a": 6.947, "b": 9.087, "c": 7.634, "beta": 111.44}, "sites": [["C", "2a", 0.005, 0, 0.4309], ["C", "2a", 0.1009, 0.7715, 0.0743], ["C", "2a", 0.1527, 0.8861, 0.2281], ["C", "2a", 0.2088, 0.9857, 0.598], ["C", "2a", 0.3587, 0.8575, 0.3894], ["C", "2a", 0.3942, 0.9779, 0.5371], ["H", "2a", 0.0476, 0.2988, 0.0351], ["H", "2a", 0.1262, 0.4821, 0.5241], ["H", "2a", 0.1462, 0.6551, 0.7294], ["H", "2a", 0.1045, 0.122, 0.767], ["H", "2a", 0.1586, 0.9934, 0.1642], ["H", "2a", 0.215, 0.5787, 0.1954], ["H", "2a", 0.2206, 0.7727, 0.013], ["H", "2a", 0.2027, 0.8854, 0.6744], ["H", "2a", 0.2539, 0.208, 0.6671], ["H", "2a", 0.3606, 0.1003, 0.8503], ["H", "2a", 0.3505, 0.751, 0.454], ["H", "2a", 0.4109, 0.0828, 0.4735], ["H", "2a", 0.4291, 0.3635, 0.245], ["H", "2a", 0.4698, 0.4418, 0.7389], ["O", "2a", -0.0017, 0.1397, 0.3531], ["O", "2a", 0.0112, 0.3861, 0.6995], ["O", "2a", 0.0804, 0.6271, 0.1388], ["O", "2a", 0.4205, 0.4581, 0.3036], ["O", "2a", 0.4758, 0.3485, 0.6764], ["N", "2a", 0.2332, 0.1113, 0.7275], ["Cl", "2a", 0.4765, 0.6594, 0.8493]], "relaxed_in": "r²SCAN+rVV10", "starting_structure": "a measured one from the Crystallography Open Database"}, "values": {"refractive_index_at_long_wavelengths": 1.59, "electronic_permittivity": 2.52, "refractive_index_at_589_nm": 1.6, "refractive_index_at_589_nm_by_polarisation": {"nearly perpendicular to the ab plane": 1.59, "at 3° from a": 1.6, "along b": 1.61}, "birefringence_at_long_wavelengths": 0.015, "birefringence_at_589_nm": 0.015, "abbe_number": 71, "onset_of_direct_absorption_at_1_per_μm_eV": 7.44, "onset_above_band_gap_eV": 0.04, "onset_of_direct_absorption_at_10_per_μm_eV": 7.94, "direct_absorption_at_589_nm_per_μm": 0, "efficiency_of_an_ideal_solar_cell_0.5_μm_thick_by_direct_absorption_percent": 0.0}, "ground_state": {"method": "r²SCAN+rVV10", "program": "dft", "energy_above_hull_meV_per_atom": 180, "magnetic_order": "none"}, "notes_on_the_results": {"notes": ["Every transition is moved up by 1.23 eV, which makes the least direct gap 7.43 eV, as in HSE06. The band gap in HSE06 is 7.40 eV, and without phonons nothing is absorbed between the two.", "The transition across r²SCAN+rVV10's least direct gap, at the zone-boundary point k = (0.5, 0, −0.5), is weak: its Kane energy 2|p|²/m is 0.14 eV, as a mean over polarisations. The first transition at that point whose mean Kane energy is 1 eV or more lies 0.91 eV higher.", "Some polarisation reaches 1 per μm at 7.43 eV, and at 7.70 eV all of them do, a spread of 0.28 eV. The first polarisation lies nearly perpendicular to the bc plane and the last at 19° from c, 67° apart.", "Up to 14 eV, the mean ε₂, smoothed by 0.1 eV, has peaks of 1.2 at 8.6 eV and 3.0 at 12.3 eV."]}, "run_times": {"this_property": ["HSE06 single point with band energies (54 atoms, 12 k-points, bands at 8 k-points): 34 s on 16 vCPUs (AMD EPYC).", "r²SCAN+rVV10 single point with independent-particle optics (54 atoms, 40 k-points, 205 bands, k·p interpolation between the k-points): 40 s on 16 vCPUs (AMD EPYC).", "r²SCAN+rVV10 single point with independent-particle optics (54 atoms, 40 k-points, 1 k-point for the optics, 88 empty bands): 35 s on 16 vCPUs (AMD EPYC).", "Together these used 29 vCPU-minutes."]}}